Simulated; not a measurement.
{"material": "amorphous SiO₂/largely crystalline HfO₂ with an oxide layer of C, at 3.6×10¹⁴ cations/cm²", "family": "thinner and thicker dipole layers between amorphous silica and largely crystalline hafnia", "design": {"dopant": "C", "codopant": null, "share": 50, "cations": 4}, "added_cations_1e14_per_cm2": {"C": 3.63}, "method": "Learned potentials made this structure. NEP89 quenched the two films, and PET-MAD relaxed them, and then, with every mass set to 25 u, melted the middle of the stack at 5000 K, held it at 3200 K for 4.5 ps, cooled it to 1400 K in 9 ps and then to 100 K, and relaxed it. r²SCAN at 500 eV (PAW, Γ point, dipole correction) then relaxed it for up to 12 steps, towards 0.12 eV/Å. Atoms tagged 0 stayed where the potentials put them, and those tagged 2 moved as one body. The undoped stacks' and crystalline oxides' values were calculated beforehand in the DFT code, with the same PAW files. A threshold shift is the vacuum step of a blank, which is the same stack with a layer of HfO₂, less this stack's. In trials with C alone, at eight cations a cell, no chain of bonds joined the silica to the hafnia in 12 of 16 cells. The shift of such a cell is that of two separate faces with the oxide between them, and not of a bonded gate stack. About half of the carbon was free CO₂. The blank's layer has as many cations as this one. What HSE06 adds to the blank is taken from a blank with eight. No cell was tested for whether bonds still join the silica to the hafnia.", "check_against_measurements": "At this dose the method failed its check. With La, Al and Y, mean shifts from the blank were 0.165 V off, where predicting no shift gives 0.166, though the three came out in the measured order. From the stack with no layer, which wasn't the check's zero, they were 0.05 V off. The measured values were interpolated or scaled from other doses, and the other elements and quantities are unchecked at this one. No measured shift was compared for C.", "limits": "There is no silicon channel, gate metal or fixed charge, and the layer was put at the interface by hand. The potentials have no explicit long-range electrostatics. PET-MAD's energies favour large dipoles more than r²SCAN's do, so it probably exaggerates differences between layers. The slab's free faces can set its gap. The melt's height is fixed by an assumed volume for each oxide, which the added thickness mostly repeats.", "note": "This is one small glass. Its step scatters from glass to glass by 0.6 to 1.2 V, depending on the layer, so only the mean of many is a prediction. A state's shares are as the DFT code divides it among the atoms, and another division would give other shares.", "zero_of_the_shifts": "The blank only adds HfO₂ to HfO₂, which should shift nothing, yet its vacuum step lies 0.21 ± 0.05 V from that of the stack with no layer, for an unknown cause. So the zero of these shifts is unsure by about that much, and those from the blank were mostly more negative than the measured ones.", "left_out_of_the_mean_because": "the gap was under 0.2 eV", "r2SCAN": {"vacuum_step_hafnia_less_silica_eV": -2.31, "slab_gap_eV": 0.056, "highest_filled_state_shares": {"Si": 0.0, "O": 0.94, "Hf": 0.02, "C": 0.04}, "lowest_empty_state_shares": {"Si": 0.0, "O": 0.97, "Hf": 0.03, "C": 0.0}, "threshold_shift_V": 1.379, "largest_force_left_eV_per_angstrom": 2.209, "dopants": {"C": {"effective_coordination_number": 2.34, "oxygen_bond_angstrom": 1.241, "share_of_its_oxygens_on_Si": 0.0, "share_of_its_oxygens_on_Hf": 0.7}}, "Si_O_Si_bridges": 48, "oxygens_on_one_Si": 0, "O_O_bonds": 0}, "structure_from_the_learned_potentials": {"cell_angstrom": [10.5, 10.5, 28.0], "elements": "Si O Si O O Si Si O Si O O O O Si O Si O O O O Si O Si O O Si Si Si O O O O Si O O Si O O O Si O O O Si O Si O O O O O O O Si Si O O O O O O O Si Si Si O Si O O Si O O O Hf O O O Hf Hf O Hf O O O O O O O O O O Hf O O O Hf O O O Hf O O O O O Hf O O O Hf O Hf O Hf Hf O Hf O O O O O Hf Hf O Hf Hf O O O Hf O Hf Hf O O Hf O O O Hf O Hf Hf O C C O O O O C O C O O", "tags": "000011000110111111111010000111101010110101001101010011001110000000001100122111212212122122211111112122112221221221221211122211112212211221222111111111111111", "positions_angstrom": [[4.75, 7.036, 8.423], [2.42, 5.132, 5.677], [0.911, 1.338, 5.942], [9.968, 1.146, 5.173], [8.297, 0.614, 11.745], [7.342, 5.636, 9.092], [4.015, 5.354, 6.054], [6.361, 6.863, 8.633], [9.177, 10.267, 5.606], [10.27, 8.125, 9.673], [5.632, 0.635, 11.61], [8.077, 5.046, 7.775], [1.957, 3.843, 12.277], [4.235, 0.697, 10.79], [6.372, 4.63, 9.923], [0.141, 8.225, 11.274], [3.096, 4.46, 10.035], [9.636, 7.212, 12.073], [4.527, 0.788, 9.184], [2.171, 8.804, 9.026], [1.73, 4.664, 9.19], [4.184, 5.686, 7.663], [2.938, 8.443, 10.411], [8.884, 2.545, 7.888], [4.571, 6.675, 5.266], [6.017, 2.934, 6.03], [1.333, 4.062, 6.27], [7.004, 1.361, 11.173], [1.752, 7.825, 11.379], [9.589, 0.148, 14.712], [3.472, 9.807, 11.079], [9.097, 10.41, 7.246], [0.468, 3.583, 11.642], [2.568, 8.235, 5.286], [3.437, 2.036, 11.208], [8.727, 3.839, 6.914], [0.015, 9.777, 11.737], [7.039, 1.271, 9.529], [7.56, 3.459, 5.825], [8.844, 5.822, 11.681], [10.188, 4.301, 6.277], [7.05, 2.878, 11.707], [1.618, 2.688, 5.436], [0.97, 7.788, 8.638], [1.384, 6.221, 8.848], [9.843, 0.678, 11.284], [4.386, 8.223, 7.362], [0.06, 2.014, 11.889], [6.209, 0.022, 7.281], [9.868, 0.772, 9.665], [0.701, 8.116, 7.104], [10.209, 9.089, 5.085], [0.565, 3.912, 10.039], [3.358, 3.657, 11.439], [6.171, 10.5, 5.651], [0.667, 1.459, 7.541], [8.573, 5.995, 10.079], [4.788, 4.203, 11.99], [4.108, 7.41, 9.891], [5.818, 1.536, 5.19], [7.659, 10.104, 5.076], [1.819, 3.884, 7.792], [4.148, 8.184, 5.74], [5.887, 1.155, 8.391], [1.2, 8.951, 5.8], [4.926, 4.071, 5.637], [9.696, 1.158, 8.132], [5.078, 9.391, 5.15], [9.819, 4.606, 12.141], [6.347, 4.326, 11.538], [1.77, 10.483, 5.811], [5.759, 2.565, 7.6], [4.648, 0.499, 17.931], [4.336, 2.539, 22.5], [0.336, 9.542, 20.912], [3.177, 4.849, 15.632], [7.195, 3.763, 15.036], [5.9, 9.591, 18.656], [7.002, 7.789, 21.397], [6.99, 9.303, 17.113], [4.339, 6.037, 22.499], [3.193, 0.789, 22.922], [6.766, 0.86, 19.33], [5.635, 7.787, 22.87], [2.11, 9.472, 17.502], [0.338, 6.041, 20.911], [5.587, 9.541, 20.913], [1.396, 6.063, 17.311], [0.383, 4.288, 22.866], [8.112, 2.539, 21.108], [8.115, 6.039, 21.106], [2.53, 4.328, 17.493], [4.54, 8.059, 18.543], [9.598, 7.928, 18.576], [3.422, 7.075, 15.811], [2.816, 7.576, 17.689], [9.254, 2.196, 17.095], [1.661, 0.853, 19.21], [8.443, 4.289, 22.919], [5.677, 6.144, 18.742], [5.584, 2.54, 20.913], [3.194, 7.79, 22.921], [1.244, 2.642, 17.319], [1.522, 7.725, 19.324], [0.333, 2.538, 20.909], [9.588, 2.538, 22.496], [3.192, 4.29, 22.924], [9.639, 0.618, 19.171], [5.634, 4.288, 22.869], [9.591, 9.538, 22.5], [6.396, 4.273, 19.289], [9.587, 6.038, 22.497], [0.386, 0.79, 22.869], [8.663, 4.081, 16.501], [1.751, 4.289, 21.396], [2.864, 9.54, 21.109], [2.75, 0.967, 17.432], [5.587, 6.038, 20.912], [6.705, 6.216, 17.081], [6.972, 7.738, 19.266], [3.814, 5.654, 18.281], [8.445, 0.791, 22.924], [4.338, 9.539, 22.498], [7.001, 0.789, 21.398], [1.417, 4.335, 19.29], [0.324, 9.599, 18.762], [8.094, 7.66, 17.213], [10.038, 3.581, 15.139], [2.862, 2.54, 21.111], [2.865, 6.038, 21.11], [5.65, 2.428, 18.696], [5.634, 0.791, 22.871], [1.751, 0.788, 21.394], [10.492, 5.98, 18.704], [3.217, 9.472, 13.986], [8.113, 9.539, 21.116], [1.753, 7.789, 21.395], [2.009, 1.118, 15.603], [8.444, 7.786, 22.923], [0.385, 7.79, 22.868], [7.0, 4.289, 21.395], [9.373, 4.213, 18.685], [0.119, 1.776, 15.642], [10.376, 2.433, 18.852], [3.779, 2.82, 18.075], [3.473, 5.998, 15.053], [9.608, 9.765, 15.646], [3.786, 6.07, 13.878], [6.672, 3.032, 17.015], [9.307, 5.962, 16.911], [9.098, 8.612, 15.572], [6.307, 3.059, 15.674], [7.337, 5.441, 12.25], [2.147, 9.227, 14.224], [5.328, 2.493, 15.264], [10.208, 10.162, 16.739]]}, "structure_after_r2SCAN": {"cell_angstrom": [10.5, 10.5, 28.0], "elements": "Si O Si O O Si Si O Si O O O O Si O Si O O O O Si O Si O O Si Si Si O O O O Si O O Si O O O Si O O O Si O Si O O O O O O O Si Si O O O O O O O Si Si Si O Si O O Si O O O Hf O O O Hf Hf O Hf O O O O O O O O O O Hf O O O Hf O O O Hf O O O O O Hf O O O Hf O Hf O Hf Hf O Hf O O O O O Hf Hf O Hf Hf O O O Hf O Hf Hf O O Hf O O O Hf O Hf Hf O C C O O O O C O C O O", "tags": "000011000110111111111010000111101010110101001101010011001110000000001100122111212212122122211111112122112221221221221211122211112212211221222111111111111111", "positions_angstrom": [[4.75, 7.036, 8.423], [2.42, 5.132, 5.677], [0.911, 1.338, 5.942], [9.968, 1.146, 5.173], [8.286, 0.629, 11.758], [7.335, 5.633, 9.08], [4.015, 5.354, 6.054], [6.361, 6.863, 8.633], [9.177, 10.267, 5.606], [10.266, 8.125, 9.672], [5.623, 0.632, 11.616], [8.077, 5.046, 7.775], [1.938, 3.812, 12.295], [4.229, 0.701, 10.787], [6.364, 4.633, 9.923], [0.14, 8.22, 11.266], [3.075, 4.465, 10.055], [9.643, 7.197, 12.075], [4.526, 0.802, 9.19], [2.163, 8.812, 9.027], [1.728, 4.669, 9.18], [4.184, 5.686, 7.663], [2.935, 8.447, 10.402], [8.884, 2.545, 7.888], [4.571, 6.675, 5.266], [6.017, 2.934, 6.03], [1.333, 4.062, 6.27], [6.987, 1.364, 11.167], [1.746, 7.835, 11.374], [9.907, 0.203, 14.35], [3.456, 9.816, 11.071], [9.097, 10.41, 7.246], [0.459, 3.578, 11.616], [2.568, 8.235, 5.286], [3.438, 2.042, 11.22], [8.727, 3.839, 6.914], [0.003, 9.772, 11.739], [7.038, 1.276, 9.532], [7.56, 3.459, 5.825], [8.836, 5.818, 11.668], [10.188, 4.301, 6.277], [7.027, 2.88, 11.708], [1.618, 2.688, 5.436], [0.97, 7.788, 8.638], [1.379, 6.224, 8.866], [9.828, 0.672, 11.288], [4.386, 8.223, 7.362], [0.05, 2.01, 11.945], [6.209, 0.022, 7.281], [9.875, 0.805, 9.682], [0.701, 8.116, 7.104], [10.209, 9.089, 5.085], [0.557, 3.909, 10.033], [3.354, 3.658, 11.444], [6.171, 10.5, 5.651], [0.667, 1.459, 7.541], [8.574, 5.981, 10.074], [4.776, 4.23, 12.008], [4.104, 7.414, 9.89], [5.818, 1.536, 5.19], [7.659, 10.104, 5.076], [1.819, 3.884, 7.792], [4.148, 8.184, 5.74], [5.887, 1.155, 8.391], [1.2, 8.951, 5.8], [4.926, 4.071, 5.637], [9.696, 1.158, 8.132], [5.078, 9.391, 5.15], [9.809, 4.589, 12.157], [6.335, 4.332, 11.53], [1.77, 10.483, 5.811], [5.759, 2.565, 7.6], [4.941, 0.614, 17.718], [4.629, 2.68, 22.23], [0.629, 9.683, 20.642], [3.373, 4.907, 15.327], [7.376, 3.904, 14.914], [6.19, 9.707, 18.409], [7.295, 7.93, 21.127], [7.253, 9.401, 16.831], [4.631, 6.178, 22.229], [3.486, 0.93, 22.652], [7.065, 0.971, 19.061], [5.928, 7.928, 22.599], [2.422, 9.603, 17.241], [0.631, 6.182, 20.641], [5.879, 9.682, 20.643], [1.73, 6.188, 17.035], [0.676, 4.429, 22.596], [8.405, 2.68, 20.838], [8.407, 6.18, 20.836], [2.839, 4.431, 17.208], [4.85, 8.152, 18.257], [9.918, 8.155, 18.298], [3.768, 7.101, 15.569], [3.134, 7.699, 17.398], [9.572, 2.427, 16.681], [1.968, 0.984, 18.948], [8.735, 4.43, 22.649], [5.958, 6.229, 18.531], [5.876, 2.681, 20.643], [3.487, 7.931, 22.651], [1.558, 2.684, 17.005], [1.809, 7.844, 19.025], [0.626, 2.679, 20.639], [9.88, 2.679, 22.226], [3.484, 4.43, 22.654], [9.926, 0.895, 18.612], [5.926, 4.429, 22.599], [9.883, 9.679, 22.23], [6.723, 4.39, 19.034], [9.88, 6.179, 22.227], [0.679, 0.931, 22.598], [8.552, 4.522, 16.606], [2.044, 4.43, 21.126], [3.157, 9.681, 20.839], [3.089, 1.097, 17.169], [5.879, 6.179, 20.642], [7.192, 6.095, 16.908], [7.287, 7.845, 18.956], [4.124, 5.726, 18.027], [8.737, 0.932, 22.654], [4.631, 9.68, 22.228], [7.294, 0.93, 21.128], [1.654, 4.441, 18.972], [0.678, 9.783, 18.482], [8.384, 7.823, 17.028], [10.134, 3.619, 15.398], [3.154, 2.681, 20.841], [3.158, 6.179, 20.839], [5.878, 2.51, 18.514], [5.927, 0.932, 22.601], [2.043, 0.929, 21.124], [10.85, 6.188, 18.439], [3.4, 9.391, 13.836], [8.406, 9.68, 20.846], [2.046, 7.93, 21.125], [2.405, 1.204, 15.271], [8.737, 7.927, 22.653], [0.678, 7.931, 22.598], [7.293, 4.43, 21.125], [9.602, 4.384, 18.434], [0.564, 1.709, 15.278], [10.751, 2.694, 18.581], [4.029, 2.913, 17.853], [3.474, 6.098, 14.753], [9.946, 9.891, 15.344], [3.303, 6.274, 13.543], [6.858, 3.096, 16.867], [9.66, 6.187, 16.675], [9.436, 8.752, 15.392], [6.524, 3.107, 15.476], [7.328, 5.451, 12.244], [2.336, 9.078, 14.01], [5.595, 2.463, 15.032], [10.608, 10.401, 16.375]]}, "run_times": ["melt and quench of 2 cells with the learned potential PET-MAD, 64 runs (156 atoms): 2,138 to 4,787 s each on 4 vCPUs (AMD EPYC, Intel Xeon).", "r²SCAN relaxation, 121 runs (156 atoms): 128 to 679 s each on 16 vCPUs (AMD EPYC, Intel Xeon).", "HSE06 single point, 3 runs (156 atoms): 426 to 552 s each on 16 vCPUs (AMD EPYC)."]}